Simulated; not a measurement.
{"material": "amorphous SiO₂/largely crystalline HfO₂ with an oxide layer of 75% Ba and 25% Cs", "family": "dipole layers between amorphous silica and largely crystalline hafnia", "design": {"dopant": "Ba", "codopant": "Cs", "share": 25}, "added_cations_1e14_per_cm2": {"Ba": 5.44, "Cs": 1.81}, "method": "Learned potentials made this structure. NEP89 quenched the two films, and PET-MAD relaxed them, and then, with every mass set to 25 u, melted the middle of the stack at 5000 K, held it at 3200 K for 4.5 ps, cooled it to 1400 K in 9 ps and then to 100 K, and relaxed it. r²SCAN at 500 eV (PAW, Γ point, dipole correction) then relaxed it for up to 12 steps, towards 0.12 eV/Å. Atoms tagged 0 stayed where the potentials put them, and those tagged 2 moved as one body. The undoped stacks' and crystalline oxides' values were calculated beforehand in the DFT code, with the same PAW files. A threshold shift is the vacuum step of a blank, which is the same stack with a layer of HfO₂, less this stack's.", "check_against_measurements": "This method missed its check: for six elements, differences between mean shifts were 0.32 V off, where 0.25 was allowed and predicting no change gives 0.44. That supports a large change's direction, and not its size. The other quantities are unchecked. No measured shift was compared for Ba. No measured shift was compared for Cs.", "limits": "There is no silicon channel, gate metal or fixed charge, and the layer was put at the interface by hand. The potentials have no explicit long-range electrostatics. PET-MAD's energies favour large dipoles more than r²SCAN's do, so it probably exaggerates differences between layers. The slab's free faces can set its gap. The melt's height is fixed by an assumed volume for each oxide, which the added thickness mostly repeats.", "note": "This is one small glass. Its step scatters from glass to glass by 0.6 to 1.2 V, depending on the layer, so only the mean of many is a prediction. A state's shares are as the DFT code divides it among the atoms, and another division would give other shares.", "zero_of_the_shifts": "The blank only adds HfO₂ to HfO₂, which should shift nothing, yet its vacuum step lies 0.26 ± 0.05 V from that of the stack with no layer, for an unknown cause. So the zero of these shifts is unsure by about that much, and those from the blank were mostly more negative than the measured ones.", "threshold_shift_of_all_cells_V": {"mean": -1.542, "standard_error": 0.089, "cells": 127, "mean_from_the_stack_with_no_layer": -1.273}, "r2SCAN": {"vacuum_step_hafnia_less_silica_eV": -1.198, "slab_gap_eV": 3.596, "highest_filled_state_shares": {"O": 0.93, "Si": 0.03, "Hf": 0.0, "Cs": 0.0, "Ba": 0.04}, "lowest_empty_state_shares": {"O": 0.41, "Si": 0.0, "Hf": 0.59, "Cs": 0.0, "Ba": 0.0}, "threshold_shift_V": -0.079, "largest_force_left_eV_per_angstrom": 0.131, "dopants": {"Ba": {"effective_coordination_number": 5.3, "oxygen_bond_angstrom": 2.694, "share_of_its_oxygens_on_Si": 0.67, "share_of_its_oxygens_on_Hf": 0.5}, "Cs": {"effective_coordination_number": 5.68, "oxygen_bond_angstrom": 3.077, "share_of_its_oxygens_on_Si": 0.67, "share_of_its_oxygens_on_Hf": 0.47}}, "Si_O_Si_bridges": 42, "oxygens_on_one_Si": 12, "O_O_bonds": 0}, "structure_from_the_learned_potentials": {"cell_angstrom": [10.5, 10.5, 30.0], "elements": "O O O O O O Si O Si Si Si O O O O O Si Si Si O O O O O O Si Si Si O O O Si O O O O Si O O O O Si O O O O Si Si O O Si Si O O Si O O O O O Si Si Si Si O O O Si O O O Si O O Hf O O Hf Hf Hf O O O Hf O O O O Hf O O O Hf O O Hf O O O O Hf O Hf O O Hf O O O O O O Hf Hf Hf O Hf Hf O O O Hf Hf O Hf O O O Hf O Hf O O O O O O O O Hf Hf O O Hf Cs O Ba Ba O O Ba Ba O O O Ba Cs O Ba", "tags": "010001100100101110101101100111011110100001101111011100001100000110101010222211121121122122122121222111221222211122111111122211121211212121222211111111111111111", "positions_angstrom": [[2.609, 7.785, 8.289], [6.257, 5.248, 11.653], [5.663, 5.964, 8.506], [4.306, 8.141, 6.341], [8.296, 1.01, 6.178], [7.724, 7.43, 12.37], [8.551, 3.617, 12.517], [8.242, 5.737, 7.501], [5.286, 4.387, 8.44], [9.524, 7.915, 16.208], [10.488, 8.053, 6.455], [6.395, 3.799, 7.43], [8.528, 1.232, 15.084], [2.153, 3.563, 5.721], [5.524, 3.555, 9.788], [1.442, 9.504, 9.802], [9.176, 2.606, 14.619], [8.825, 5.439, 6.015], [1.268, 8.014, 9.158], [3.838, 4.085, 7.778], [1.284, 1.717, 9.861], [2.023, 5.538, 12.287], [0.274, 1.742, 6.011], [9.731, 2.576, 12.949], [3.646, 0.66, 12.718], [6.728, 1.001, 6.508], [0.624, 3.317, 6.255], [2.467, 10.222, 13.275], [7.712, 6.671, 9.852], [7.546, 0.062, 9.874], [6.477, 1.127, 8.136], [5.948, 0.178, 9.298], [8.41, 8.778, 15.429], [5.073, 0.638, 10.548], [5.015, 2.746, 12.196], [6.797, 8.0, 7.525], [0.396, 3.049, 9.331], [1.538, 8.068, 5.937], [9.853, 0.628, 8.205], [2.889, 5.972, 6.266], [6.051, 10.086, 6.084], [1.888, 5.442, 10.695], [9.805, 0.227, 10.743], [4.785, 4.361, 5.361], [1.289, 0.096, 12.191], [0.823, 4.258, 10.29], [0.93, 0.303, 10.624], [8.949, 0.916, 9.545], [9.567, 6.902, 5.717], [7.453, 2.936, 11.539], [5.094, 1.073, 12.16], [7.663, 6.188, 11.421], [9.976, 4.324, 5.685], [4.895, 9.647, 8.405], [7.15, 6.618, 8.318], [6.222, 2.207, 5.524], [2.772, 8.612, 13.294], [1.109, 6.923, 10.334], [7.487, 4.775, 5.252], [0.604, 3.731, 7.809], [3.409, 4.463, 6.244], [5.507, 8.925, 7.087], [6.265, 3.812, 5.81], [6.011, 3.648, 11.296], [3.342, 5.492, 10.072], [0.049, 7.833, 8.107], [2.082, 6.452, 15.07], [2.859, 7.511, 6.705], [8.857, 5.081, 11.827], [9.984, 9.557, 6.106], [6.224, 0.376, 12.972], [9.77, 0.587, 6.598], [8.91, 3.772, 22.734], [1.917, 9.023, 22.741], [7.16, 10.436, 23.22], [3.66, 1.377, 24.748], [0.278, 5.03, 21.124], [2.437, 8.276, 15.397], [2.0, 6.137, 20.339], [5.412, 2.524, 24.322], [0.522, 8.611, 16.01], [10.18, 2.472, 20.468], [3.665, 9.068, 24.699], [8.862, 0.822, 20.351], [4.09, 8.198, 16.512], [1.913, 6.301, 22.932], [7.163, 6.627, 24.744], [2.366, 9.335, 18.522], [7.161, 5.186, 23.218], [1.912, 3.773, 22.737], [5.279, 6.554, 19.536], [5.415, 3.77, 22.735], [3.661, 10.436, 23.223], [7.046, 0.024, 21.068], [8.911, 9.021, 22.738], [5.8, 7.996, 20.791], [0.163, 6.627, 24.746], [5.41, 1.049, 22.934], [7.162, 1.378, 24.744], [7.611, 2.498, 20.139], [1.924, 9.546, 20.432], [2.526, 2.668, 16.822], [8.911, 2.524, 24.319], [3.663, 3.819, 24.693], [5.335, 9.232, 19.357], [1.914, 7.772, 24.324], [1.912, 1.051, 22.933], [0.161, 1.379, 24.746], [3.664, 6.625, 24.744], [3.689, 10.422, 21.151], [0.606, 7.719, 20.266], [3.215, 7.849, 20.6], [0.162, 10.438, 23.222], [3.662, 5.186, 23.218], [9.284, 7.237, 19.586], [9.146, 7.986, 17.816], [5.288, 4.487, 20.306], [3.81, 7.944, 18.471], [7.11, 5.031, 21.106], [8.95, 0.356, 18.535], [4.352, 2.612, 20.548], [5.413, 7.773, 24.32], [1.912, 2.524, 24.322], [0.161, 9.069, 24.697], [5.282, 0.807, 20.29], [2.09, 4.035, 19.403], [4.956, 4.086, 18.419], [8.912, 1.048, 22.931], [1.604, 2.788, 20.783], [5.41, 9.021, 22.735], [3.577, 2.614, 18.401], [7.695, 7.813, 20.529], [5.413, 6.298, 22.929], [9.09, 5.338, 19.057], [7.159, 9.07, 24.694], [3.63, 5.211, 21.178], [7.162, 3.82, 24.696], [2.126, 1.34, 19.561], [0.159, 3.82, 24.693], [0.162, 5.188, 23.219], [8.912, 7.773, 24.323], [8.913, 6.3, 22.932], [0.144, 10.402, 21.079], [8.827, 4.042, 20.565], [6.752, 5.588, 16.435], [9.315, 2.546, 9.6], [7.045, 10.42, 16.879], [4.245, 7.145, 11.644], [5.027, 1.177, 18.374], [10.331, 3.089, 15.574], [0.675, 0.777, 16.956], [0.093, 6.66, 13.349], [9.597, 6.388, 15.718], [8.058, 3.792, 14.089], [2.109, 10.466, 14.809], [8.428, 9.951, 13.082], [2.493, 3.23, 13.937], [2.459, 6.465, 18.454], [0.944, 4.927, 16.925]]}, "structure_after_r2SCAN": {"cell_angstrom": [10.5, 10.5, 30.0], "elements": "O O O O O O Si O Si Si Si O O O O O Si Si Si O O O O O O Si Si Si O O O Si O O O O Si O O O O Si O O O O Si Si O O Si Si O O Si O O O O O Si Si Si Si O O O Si O O O Si O O Hf O O Hf Hf Hf O O O Hf O O O O Hf O O O Hf O O Hf O O O O Hf O Hf O O Hf O O O O O O Hf Hf Hf O Hf Hf O O O Hf Hf O Hf O O O Hf O Hf O O O O O O O O Hf Hf O O Hf Cs O Ba Ba O O Ba Ba O O O Ba Cs O Ba", "tags": "010001100100101110101101100111011110100001101111011100001100000110101010222211121121122122122121222111221222211122111111122211121211212121222211111111111111111", "positions_angstrom": [[2.609, 7.785, 8.289], [6.312, 5.389, 11.663], [5.663, 5.964, 8.506], [4.306, 8.141, 6.341], [8.296, 1.01, 6.178], [7.885, 7.51, 12.427], [8.629, 3.792, 12.409], [8.242, 5.737, 7.501], [5.286, 4.387, 8.44], [9.68, 8.48, 16.499], [10.488, 8.053, 6.455], [6.395, 3.799, 7.43], [8.818, 1.716, 15.24], [2.153, 3.563, 5.721], [5.552, 3.609, 9.803], [1.419, 9.543, 9.721], [9.366, 3.054, 14.588], [8.825, 5.439, 6.015], [1.274, 8.024, 9.157], [3.838, 4.085, 7.778], [1.29, 1.757, 9.821], [1.542, 5.58, 12.471], [0.274, 1.742, 6.011], [9.809, 2.784, 12.918], [3.662, 0.964, 12.736], [6.728, 1.001, 6.508], [0.624, 3.317, 6.255], [2.536, 10.449, 13.239], [7.71, 6.809, 9.831], [7.547, 0.086, 9.889], [6.477, 1.127, 8.136], [5.938, 0.19, 9.311], [8.682, 9.258, 15.504], [5.11, 0.745, 10.565], [5.069, 2.936, 12.219], [6.797, 8.0, 7.525], [0.384, 3.08, 9.332], [1.538, 8.068, 5.937], [9.853, 0.628, 8.205], [2.889, 5.972, 6.266], [6.051, 10.086, 6.084], [1.714, 5.508, 10.866], [9.829, 0.274, 10.747], [4.785, 4.361, 5.361], [1.383, 0.122, 12.106], [0.768, 4.294, 10.29], [0.954, 0.333, 10.562], [8.949, 0.928, 9.543], [9.567, 6.902, 5.717], [7.496, 3.054, 11.533], [5.132, 1.259, 12.159], [7.706, 6.341, 11.391], [9.976, 4.324, 5.685], [4.895, 9.647, 8.405], [7.15, 6.618, 8.318], [6.222, 2.207, 5.524], [3.061, 8.926, 13.425], [1.066, 6.964, 10.338], [7.487, 4.775, 5.252], [0.604, 3.731, 7.809], [3.409, 4.463, 6.244], [5.507, 8.925, 7.087], [6.265, 3.812, 5.81], [6.064, 3.8, 11.292], [3.276, 5.472, 10.564], [0.049, 7.833, 8.107], [2.236, 6.86, 15.074], [2.859, 7.511, 6.705], [8.91, 5.21, 11.654], [9.984, 9.557, 6.106], [6.27, 0.617, 13.014], [9.77, 0.587, 6.598], [9.044, 4.676, 22.828], [2.051, 9.927, 22.834], [7.295, 11.341, 23.313], [3.795, 2.281, 24.842], [0.29, 6.126, 21.213], [2.518, 8.697, 15.478], [2.114, 6.916, 20.478], [5.546, 3.428, 24.416], [0.734, 9.016, 16.38], [10.384, 3.417, 20.702], [3.8, 9.972, 24.793], [9.058, 1.783, 20.446], [4.168, 8.717, 16.594], [2.048, 7.205, 23.025], [7.297, 7.532, 24.837], [2.562, 10.089, 18.614], [7.296, 6.091, 23.311], [2.047, 4.678, 22.83], [5.411, 7.276, 19.573], [5.55, 4.674, 22.829], [3.796, 11.34, 23.316], [7.253, 1.009, 21.148], [9.046, 9.925, 22.831], [5.864, 8.606, 20.951], [0.298, 7.532, 24.839], [5.545, 1.954, 23.027], [7.297, 2.282, 24.837], [7.849, 3.445, 20.114], [2.052, 10.315, 20.519], [2.687, 3.285, 16.913], [9.046, 3.429, 24.412], [3.798, 4.723, 24.787], [5.449, 9.951, 19.569], [2.049, 8.676, 24.417], [2.047, 1.955, 23.026], [0.296, 2.283, 24.84], [3.798, 7.53, 24.838], [3.77, 11.248, 21.267], [0.764, 8.621, 20.345], [3.363, 8.611, 20.721], [0.297, 11.342, 23.315], [3.797, 6.091, 23.311], [9.406, 8.073, 19.799], [9.159, 8.869, 18.033], [5.415, 5.195, 20.437], [3.936, 8.652, 18.572], [7.213, 5.902, 21.21], [9.209, 1.242, 18.652], [4.467, 3.317, 20.66], [5.547, 8.677, 24.413], [2.047, 3.428, 24.415], [0.296, 9.973, 24.79], [5.42, 1.471, 20.381], [2.227, 4.738, 19.644], [5.063, 4.795, 18.548], [9.046, 1.952, 23.025], [1.84, 3.362, 20.942], [5.545, 9.926, 22.828], [3.74, 3.288, 18.504], [7.775, 8.637, 20.708], [5.547, 7.203, 23.022], [9.174, 6.23, 19.145], [7.294, 9.974, 24.787], [3.811, 6.045, 21.274], [7.297, 4.725, 24.789], [2.254, 2.046, 19.568], [0.294, 4.724, 24.786], [0.296, 6.092, 23.312], [9.047, 8.677, 24.416], [9.048, 7.204, 23.025], [0.348, 11.353, 21.187], [8.981, 4.96, 20.672], [6.863, 6.222, 16.758], [9.304, 2.56, 9.585], [7.36, 11.015, 17.042], [3.925, 6.633, 12.683], [5.208, 1.888, 18.47], [10.5, 3.811, 15.39], [0.878, 1.292, 17.025], [-0.326, 6.533, 13.776], [9.665, 6.897, 16.247], [8.204, 4.154, 13.984], [2.008, 10.761, 14.728], [8.503, 10.237, 13.123], [2.571, 3.377, 14.011], [2.547, 7.204, 18.585], [1.129, 5.46, 17.124]]}, "run_times": ["melt and quench of 2 cells with the learned potential PET-MAD, 64 runs (159 atoms): 1,975 to 6,452 s each on 4 vCPUs (AMD EPYC, Intel Xeon).", "r²SCAN relaxation, 127 runs (159 atoms): 155 to 1,009 s each on 16 vCPUs (AMD EPYC, Intel Xeon).", "HSE06 single point, 4 runs (159 atoms): 439 to 896 s each on 16 vCPUs (AMD EPYC, Intel Xeon).", "r²SCAN relaxation (159 atoms): 468 s on 16 vCPUs (AMD EPYC)."]}